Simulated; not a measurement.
{"formula": "AuSn3P", "space_group": "P2_1/m", "property": "optical response and colour of a metal", "method": {"name": "r²SCAN+rVV10", "program": "dft", "known_error": "In our tests on 21 metals, its reflectance near 633 nm missed the measured one by 4 percentage points in the median, but by 19 to 28 in copper, TiN and AuAl₂, and in an earlier test by 38 in VN."}, "notes": ["The spectrum is that of independent particles, without local fields or spin–orbit coupling. The free electrons' damping isn't calculated, but taken as 0.1 eV. The transitions between bands are smeared by 0.1 eV, and their lifetimes, which would smooth peaks and dips, are left out.", "A reflectance is a flat surface's at normal incidence, and the colour is that of its mirror reflection in daylight. They and ε are means over polarisations. The film is free-standing and has that mean ε, and the sunlight is AM1.5G. The sphere is far smaller than the wavelength, and a value for a range is a mean over photon energy.", "r²SCAN+rVV10 puts the filled d bands of Au too high, so any transitions from them begin too low, in a true metal by some tenths of an eV.", "The lowest plasmon is taken as the first energy at which ε₁ rises through zero with an ε₂ under 2, or under 5 if that zero is sharp. The strongest peak of energy loss can lie far higher. Over 8 eV ε₁ often grazes zero, so the plasmon can be many eV wide, and another zero could have counted. Its energy hasn't been tested against measurement."], "structure": {"cell": {"a": 7.587, "b": 4.012, "c": 8.828, "beta": 111.71}, "sites": [["Au", "2e", 0.0735, 0.25, 0.3151], ["Sn", "2e", 0.1716, 0.25, 0.6765], ["Sn", "2e", 0.2201, 0.25, 0.0539], ["Sn", "2e", 0.6501, 0.25, 0.5957], ["P", "2e", 0.5413, 0.25, 0.838]], "relaxed_in": "r²SCAN+rVV10", "starting_structure": "a calculated one from the Alexandria database"}, "values": {"unscreened_plasma_energy_of_free_electrons_eV": 4.85, "least_unscreened_plasma_energy_over_polarisations_eV": 3.78, "polarisation_of_plasmon_and_onset": "in the direction in which the crystal conducts best", "lowest_plasmon_eV": 14.48, "interband_onset_eV": null, "reflectance_percent": {"450 nm": 57, "550 nm": 57, "633 nm": 62, "650 nm": 62}, "permittivity_at_633_nm": {"ε1": -5.5, "ε2": 23}, "interband_ε2": {"0.5 eV": 58, "0.75 eV": 48, "1 eV": 45, "1.25 eV": 35, "1.5 eV": 28, "2 eV": 23, "3 eV": 15, "5 eV": 6.7}, "plasmonic_quality_−ε1/ε2_at_633_nm": 0.23, "colour_CIELAB": {"L*": 81, "a*": 2, "b*": 1, "C*": 3}, "sunlight_absorbed_by_an_opaque_piece_percent": 36, "daylight_through_a_10_nm_film_percent": 21, "width_of_hyperbolic_range_eV": 0.0, "absorption_of_a_small_sphere_in_water_um2_per_um3": {"400 to 700 nm": 15, "700 to 1350 nm": 4.2}, "mean_interband_ε2_from_800_to_2500_nm": 42}, "ground_state": {"method": "r²SCAN+rVV10", "program": "dft", "energy_above_hull_meV_per_atom": 92, "magnetic_order": "none"}, "notes_on_the_results": {"notes": ["The free electrons' plasma energy is 4.85 eV (6.0 along b, 4.5 at 12° from c and 3.8 at 10° from a). The plasmon is given for light polarised in the direction in which the crystal conducts best. With the transitions between bands, the lowest plasmon lies at 14.48 eV, where that polarisation's ε₁ rises through zero and ε₂, with the free electrons' part, is 0.59.", "For light polarised in the direction in which the crystal conducts best, the ε₂ of the transitions between bands is already over 1 at 0.3 eV, the lowest energy that is looked at, so no onset is given. A clear window, in which it stays under 1 just above the plasmon, is looked for only where the plasmon lies under 5 eV.", "At 633 nm, depending on the polarisation, the reflectance runs from 59 to 63%, a contrast of 4 points.", "The absorption of a small sphere of it in water has no strong, clear peak between 0.5 and 5 eV, but rises to 74 μm² per μm³ by 5 eV. The sphere's plasmon needs ε₁ near −3.5 and a small ε₂.", "From 0.62 eV to 1.87 eV, ε₁ is negative for one polarisation and positive for another, and that is the widest of several such stretches. But to count as hyperbolic it has to be larger in size than ε₂ in both, and no such range is 0.05 eV wide. Within that stretch it comes nearest at 0.80 eV, where ε is −38 + 45i along b and 11 + 54i along a."]}, "run_times": {"this_property": ["r²SCAN+rVV10 single point with independent-particle optics (10 atoms, 240 k-points, 120-point k-mesh for the optics, 138 bands, k·p interpolation between the k-points): 33 s on 16 vCPUs (AMD EPYC)."]}}